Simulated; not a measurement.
{"formula": "PaN", "space_group": "Fm-3m", "property": "surface energy and work function", "of": {"face": "(1 0 0)", "termination": "PaN, with PaN at 2.47 Å beneath it as cut"}, "method": {"name": "r²SCAN on a slab", "program": "dft", "known_error": "In our r²SCAN tests, work functions were 0.2 eV too low on average and up to 0.7 (37 faces of 16 crystals), and five elements' mean surface energies within 21% of measurement; compounds' are untested."}, "notes": ["The slab has no spin, so any moment that Pa would take up at the face is left out.", "The surface stress is rough: in our test on one face of a metal, it went from 0.8 to 1.9 N/m with the mesh and the thickness.", "The cut breaks 32.7 Pa–Pa (3.50 Å) and 16.4 Pa–N (2.47 Å) bonds per nm², for the two new faces together.", "The slab is bare and stoichiometric. A learned potential (PET-OMat) chose its cut and starting positions, from which r²SCAN relaxed it. A reconstruction may have been missed, and no other thickness was tried.", "The values leave out spin–orbit coupling.", "The remaining notes are on the crystal's structure and ground state.", "Few compounds of Pa have been made, so a missing competing phase is likelier than usual.", "DFT can miss strong correlation in the 5f bands of protactinium, so the real states at the Fermi level may be quite different."], "caution": "Some of these results are doubtful; see the notes after them.", "values": {"surface_energy_J_per_m2": 1.9, "work_function_eV": 2.41, "tensile_surface_stress_averaged_over_directions_N_per_m": 4.2, "outer_atoms_move_out_from_slab_middle_A": {"Pa": -0.08, "N": 0.02}}, "structure": {"cell": {"a": 4.945}, "sites": [["Pa", "4a", 0, 0, 0], ["N", "4b", 0.5, 0.5, 0.5]], "relaxed_in": "r²SCAN", "starting_structure": "a calculated one from the Materials Project", "slab": {"atoms": 12, "thickness_A": 14.8, "surface_cell": {"a": 3.5, "b": 3.5, "gamma": 90.0}}}, "ground_state": {"method": "r²SCAN", "program": "dft", "energy_above_hull_meV_per_atom": 0, "magnetic_order": "none"}, "notes_on_the_results": {"notes": ["Those differ slightly, which adds to the error of any difference between the runs, and can by itself fail a check."]}, "run_times": {"this_property": ["The learned potential PET-OMat, first guess at the structure, which DFT may not use (2 atoms): 9 s on 4 vCPUs (AMD EPYC).", "The learned potential PET-OMat, screening and relaxations of candidate slabs, 3 runs (at most 112 atoms): from 18 s (1 face) to 33 s (7 faces) on 16 vCPUs (Intel Xeon), summing to 73 s.", "r²SCAN relaxation in a fixed cell, 2 runs (121 k-points, cell with vacuum): 34 s (10 atoms, 4 steps) and 41 s (12 atoms, 5 steps) on 16 vCPUs (AMD EPYC).", "r²SCAN single point, 4 runs: from 21 s (2 atoms, 5,888 k-points) to 64 s (10 atoms, 256 k-points, cell with vacuum) on 4 vCPUs (AMD EPYC), summing to 2.7 min.", "r²SCAN relaxation in a fixed cell, 3 runs (cell with vacuum, 5 steps): from 21 s (18 atoms, 88 k-points) to 1.8 min (36 atoms, 48 k-points) on 16 vCPUs (AMD EPYC), summing to 2.6 min.", "r²SCAN single point, 3 runs (cell with vacuum): from 19 s (18 atoms, 176 k-points) to 72 s (36 atoms, 88 k-points) on 16 vCPUs (AMD EPYC), summing to 1.9 min.", "r²SCAN single point, 3 runs: from 37 s (2 atoms, 6,688 k-points) to 62 s (4 atoms, 3,344 k-points) on 4 vCPUs (AMD EPYC), summing to 2.5 min.", "Together these used 2.2 vCPU-hours.", "These runs were for 5 cuts of its faces together."]}}